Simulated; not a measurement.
{"formula": "Cu3NbS4", "space_group": "P-43m", "property": "point defect", "of": {"defect": "interstitial H"}, "method": {"name": "HSE06 supercell at one k-point, with the atoms held where r²SCAN left them after a search in PBEsol, and corrected for its size", "program": "VASP 6.6.1, with our DFT code for the band gap and the permittivities, and pydefect 0.10.1 for the correction", "known_error": "Hydrogen's levels were 0.09 eV from measured ones on average in eight semiconductors."}, "notes": ["Charges from +1 to −1 were calculated, in a supercell of 48 atoms whose images lie 9.5 Å apart. There, at one mean-value k-point, away from Γ, VASP relaxed ten defect structures with PBEsol, and then, with r²SCAN, the best at each charge that the defect held. A relaxation stops, often at its first step in the second functional, once it is predicted to gain under 4 meV more in the first or 8 meV in the second, and that gain is counted. One that runs out of steps may have up to 50 meV left. The size correction (after Kumagai and Oba) uses a static permittivity of 6.4.", "Only its likeliest places were calculated, so a lower one may have been missed. Only the nearest neighbours are listed, so longer bonds may be left out.", "The remaining notes are on the crystal's structure and ground state.", "r²SCAN puts Cu's and Ag's filled d levels too high, so such a compound's gap is typically 0.6 to 1.1 eV too narrow, and can close."], "caution": "Some of these results are doubtful; see the notes after them.", "values": {"host_band_gap_eV": 2.63, "stable_charges": [1, -1], "further_charges_may_be_stable": true, "transition_levels": [{"charges": "+1/-1", "above_valence_band_eV": 1.62, "below_conduction_band_eV": 1.01}]}, "structure": {"cell": {"a": 5.485}, "sites": [["Cu", "3c", 0, 0.5, 0.5], ["Nb", "1b", 0.5, 0.5, 0.5], ["S", "4e", 0.2568, 0.2568, 0.2568]], "relaxed_in": "r²SCAN", "starting_structure": "a measured one from the Crystallography Open Database"}, "ground_state": {"method": "r²SCAN", "program": "our DFT code", "energy_above_hull_meV_per_atom": 0, "magnetic_order": "none"}, "notes_on_the_results": {"notes": ["VASP then ran HSE06 on three of the defect's structures and on the perfect cell, with the atoms held. Those are the states that were stable in r²SCAN or might become so, and the hybrid hasn't tested any other charge. The valence-band top is the perfect cell's highest level, moved by r²SCAN's step from its k-point to the true top, and the gap of 2.6 eV is HSE06's by our DFT code.", "As the Fermi level rises through the gap, the defect's charge goes from +1 to −1. (+1/−1) lies 1.62 eV above the valence-band top and 1.01 eV below the conduction-band bottom. It takes more than one electron at once, but there the charge 0 lies 0.05 eV higher, so near that a negative U isn't shown.", "Counting from the valence-band top, the study from r²SCAN's energies, in the same gap, has (+1/0) at 1.55 eV; (0/−1) at 1.75 eV.", "At a charge of +1, it has 1 S at 1.36 Å. At a charge of −1, it has 1 Nb at 1.85 Å and 1 Cu at 2.14 Å.", "HSE06 often makes so wide a gap too narrow, by a few tenths of an eV or, in the widest, by over 2 eV, so levels may lie further from one edge or both than is given, and one just inside the true gap may be missed."]}, "run_times": {"this_property": ["Our DFT code, r²SCAN single point (8 atoms, 54 k-points): 7 s on 4 vCPUs (AMD EPYC).", "Our DFT code, HSE06 single point with band energies (8 atoms, 54 k-points, bands at 5 k-points): 41 s on 16 vCPUs (AMD EPYC).", "Our DFT code, r²SCAN single point with band energies (8 atoms, 108 k-points, bands at 4 k-points): 8 s on 4 vCPUs (AMD EPYC).", "Our DFT code, r²SCAN DFPT Γ-point phonons, permittivity and Born charges with their ground state (8 atoms, 5×5×5 k-mesh, further k-points of its own for the field's response): 19 s on 16 vCPUs (AMD EPYC).", "pydefect, finite-size charge corrections, 12 runs: 2 to 3 s each on 4 vCPUs, summing to 30 s.", "Its runs, timed or not, include those on the perfect crystal, and the semilocal search for the defect's structures."]}}